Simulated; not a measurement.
{"formula": "CaLa3Zn2", "space_group": "Pmc2_1", "property": "magnetic ground state among collinear orders", "method": {"name": "r²SCAN", "program": "dft", "known_error": "On metals with no moment on V to Ni or in an f shell in our tests, it told rightly whether a magnet has a net moment or is an antiferromagnet in 4 of 7, gave moments to 7 of 18 that have no magnetic order, and made weak magnets' moments several times too large. Its competing phases and elements may have used any of our builds. Put on one zero, their energies agreed within 0.13 meV per atom in nine of ten, but about one magnetic run in fifty ended in another state."}, "values": {"magnetic_order": "none", "kind_of_order_is_decided_in_this_method": true, "net_moment_μB_per_formula_unit": 0.0}, "structure": {"cell": {"a": 5.276, "b": 9.557, "c": 7.086}, "sites": [["Ca", "2a", 0, 0.057, 0], ["La", "2a", 0, 0.3324, 0.342], ["La", "2b", 0.5, 0.1645, 0.6866], ["La", "2b", 0.5, 0.4352, 0.0153], ["Zn", "2a", 0, 0.345, 0.7753], ["Zn", "2b", 0.5, 0.1515, 0.2464]], "relaxed_in": "r²SCAN", "starting_structure": "a calculated one from the Alexandria database"}, "ground_state": {"method": "r²SCAN", "program": "dft", "energy_above_hull_meV_per_atom": 13}, "notes_on_the_results": {"notes": ["No lower state came from starting with parallel or opposed spins."]}}